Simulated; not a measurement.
{"formula": "KLiBe2F6", "space_group": "C2/c", "property": "electric field gradients and quadrupole couplings", "method": {"name": "r²SCAN", "program": "dft", "known_error": "In our tests on 74 crystals, 83 quadrupole couplings of various elements lay typically 10% from the measured ones, and within 25% four times in five, though small ones can be far off."}, "notes": ["The gradients are for atoms at rest. Vzz is the tensor's principal value of largest size. A coupling is the size of eQVzz/h, for the isotope's tabulated quadrupole moment Q (Stone, IAEA, INDC(NDS)-0833, 2021). A site's number counts its element's sites in the structure's order.", "The remaining notes are on the crystal's structure and ground state.", "The gap of a halide in r²SCAN is typically 25 to 35% too narrow, by our tests."], "structure": {"cell": {"a": 9.553, "b": 9.298, "c": 5.124, "beta": 103.49}, "sites": [["K", "4e", 0, 0.199, 0.25], ["Li", "4e", 0, 0.5852, 0.25], ["Be", "8f", 0.2192, 0.0854, 0.8041], ["F", "8f", 0.1177, 0.4319, 0.1248], ["F", "8f", 0.1556, 0.2336, 0.74], ["F", "8f", 0.1585, 0.0116, 0.0371]], "relaxed_in": "r²SCAN", "starting_structure": "a calculated one from the Alexandria database"}, "values": {"sites": {"K": {"Vzz_1e21_V_per_m2": 1.59, "asymmetry": 0.05, "isotope": "39K", "quadrupole_coupling_size_MHz": 2.32, "highest_NQR_line_MHz": 1.16}, "Li": {"Vzz_1e21_V_per_m2": -0.076, "asymmetry": 0.54, "Vzz_axis": "at 20° to its shortest bond (to F)", "isotope": "7Li", "quadrupole_coupling_size_MHz": 0.074, "highest_NQR_line_MHz": 0.039}, "Be": {"Vzz_1e21_V_per_m2": -0.43, "asymmetry": 0.44, "isotope": "9Be", "quadrupole_coupling_size_MHz": 0.545, "highest_NQR_line_MHz": 0.281}, "F1": {"Vzz_1e21_V_per_m2": 5.88, "asymmetry": 0.23}, "F2": {"Vzz_1e21_V_per_m2": 6.68, "asymmetry": 0.19}, "F3": {"Vzz_1e21_V_per_m2": 9.13, "asymmetry": 0.19}}}, "ground_state": {"method": "r²SCAN", "program": "dft", "energy_above_hull_meV_per_atom": 14, "magnetic_order": "none"}, "run_times": {"this_property": ["r²SCAN single point with electric field gradients (20 atoms, 196 k-points): 7 s on 16 vCPUs (Intel Xeon)."]}}